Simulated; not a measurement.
{"formula": "Sr2CaYTe4", "space_group": "P2/m", "property": "electric field gradients and quadrupole couplings", "method": {"name": "r²SCAN+rVV10", "program": "dft", "known_error": "In our tests on 74 crystals, 83 quadrupole couplings of various elements lay typically 10% from the measured ones, and within 25% four times in five, though small ones can be far off."}, "notes": ["The gradients are for atoms at rest. Vzz is the tensor's principal value of largest size. A coupling is the size of eQVzz/h, for the isotope's tabulated quadrupole moment Q (Stone, IAEA, INDC(NDS)-0833, 2021). A site's number counts its element's sites in the structure's order.", "Spin–orbit coupling is left out, which can move the gradients at and beside Te. In our tests it moved some heavy elements' by next to nothing, and Bi's in Bi₂Se₃ by over half."], "structure": {"cell": {"a": 7.858, "b": 4.521, "c": 7.907, "beta": 109.23}, "sites": [["Sr", "1a", 0, 0, 0], ["Sr", "1e", 0.5, 0.5, 0], ["Ca", "1f", 0, 0.5, 0.5], ["Y", "1g", 0.5, 0, 0.5], ["Te", "2m", 0.2484, 0, 0.7341], ["Te", "2n", 0.2589, 0.5, 0.2674]], "relaxed_in": "r²SCAN+rVV10", "starting_structure": "a calculated one from the Alexandria database"}, "values": {"sites": {"Sr1": {"Vzz_1e21_V_per_m2": -0.39, "asymmetry": 0.42, "isotope": "87Sr", "quadrupole_coupling_size_MHz": 2.91, "highest_NQR_line_MHz": 0.478}, "Sr2": {"Vzz_1e21_V_per_m2": -0.55, "asymmetry": 0.54, "isotope": "87Sr", "quadrupole_coupling_size_MHz": 4.06, "highest_NQR_line_MHz": 0.66}, "Ca": {"Vzz_1e21_V_per_m2": 0.19, "asymmetry": 0.37, "Vzz_axis": "at 18° to its shortest bond (to Te)", "isotope": "43Ca", "quadrupole_coupling_size_MHz": 0.187, "highest_NQR_line_MHz": 0.039}, "Y": {"Vzz_1e21_V_per_m2": -0.31, "asymmetry": 0.15}, "Te1": {"Vzz_1e21_V_per_m2": 3.85, "asymmetry": 0.1}, "Te2": {"Vzz_1e21_V_per_m2": -3.63, "asymmetry": 0.19}}}, "ground_state": {"method": "r²SCAN+rVV10", "program": "dft", "energy_above_hull_meV_per_atom": 28, "magnetic_order": "none"}, "notes_on_the_results": {"notes": ["At Sr1, Sr2, Y, Te1 and Te2, a coarser mesh of k-points may change the gradient by up to a quarter, or by 0.04 × 10²¹ V/m² where it is small."]}, "run_times": {"this_property": ["r²SCAN+rVV10 single point with electric field gradients, 2 runs (8 atoms): 15 s (686 k-points) and 40 s (1,458 k-points) on 16 vCPUs (AMD EPYC)."]}}